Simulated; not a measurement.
{"series": "MoCp(CO)2(NO)* → Mo(cyclo[CCHCHCHCH])(CO)2(NO)* + H* (Cp is cyclopentadienyl, C5H5) on Mo(321)", "what_changes": "the layer that covers the face", "about": "These values are gathered from the members' own records, and the series may have further members that aren't given here. A pair of members is compared in the methods that have both. The methods disagree on it if two put it in opposite orders, each by more than any stated margin, and it's otherwise too close to tell if one is within that margin. Signs are counted likewise. A percentage is null where the mean size is within the margin. Agreement between methods doesn't show that they're right.", "quantities": [{"quantity": "the top above the free molecule, in eV", "methods_and_checks": ["Plane-wave PAW DFT. rev-vdW-DF2 made the structures and vibrations, from starts that learned potentials proposed, and r²SCAN+rVV10, optB88-vdW and RPBE are single points on those structures. optB88-vdW is close kin to rev-vdW-DF2, so their agreement shows little. RPBE has no dispersion, so it binds large fragments too weakly, to the slab and to each other. A star marks what is adsorbed. Energies are electronic, with no zero-point energy unless they say so. PET-MAD ran with D3 dispersion. A covered cell keeps its whole layer, and no barrier to getting through that is counted. Against 15 barriers of small molecules on Ru, Rh, Ir and NiAl, derived from measurements (three are those of functionals that match molecular beams, one of them RPBE), the mean absolute error was 0.41 eV (46% of the mean size) in rev-vdW-DF2, 0.50 (55%) in r²SCAN+rVV10, 0.35 (39%) in optB88-vdW and 0.16 (18%) in RPBE. On average rev-vdW-DF2 put the 7 from the gas 0.56 eV (77%) too low, the 5 splittings on the surface 0.29 eV (31%) too low and the 3 recombinations 0.28 eV (22%) too high. In rev-vdW-DF2, 29 differences between them of over 0.2 eV (0.87 on average) were 58% off, and 86% had the right sign. So rev-vdW-DF2 missed our pass mark (0.2 eV and 25%, with differences under 50% off and 85% right in sign). RPBE met it. Trends between faces are barely tested. No measured case had a halogen, a precursor or a large ligand, or was on Mo or a silicide. That check is of clean faces. Among spectators only two values were checked, water's binding among O on Ru and CO's barrier to burning among O on Rh (with 0.44 of a layer, against the measured 0.5), and the mean absolute error was 0.18 eV (20% of the mean size) in rev-vdW-DF2, 0.33 (37%) in r²SCAN+rVV10, 0.18 (21%) in optB88-vdW and 0.27 (30%) in RPBE. These are too few for a pass."], "members": [{"member": "none", "rev-vdW-DF2": -5.13, "r²SCAN+rVV10": -5.75, "optB88-vdW": -4.75, "RPBE": -1.9}, {"member": "(Cp)*, 3 in the cell, or 1.8 a nm² (Cp is cyclopentadienyl, C5H5)", "note": "Its own record lists doubts.", "rev-vdW-DF2": -4.72, "r²SCAN+rVV10": -5.34, "optB88-vdW": -4.35, "RPBE": -1.03}, {"member": "CO*, 11 in the cell, or 6.6 a nm²", "note": "Its own record lists doubts.", "rev-vdW-DF2": -3.22, "r²SCAN+rVV10": -3.61, "optB88-vdW": -2.96, "RPBE": 0.4}, {"member": "H*, 18 in the cell, or 10.8 a nm²", "note": "Its own record lists doubts.", "rev-vdW-DF2": -3.31, "r²SCAN+rVV10": -3.8, "optB88-vdW": -2.66, "RPBE": 0.35}, {"member": "NH*, 18 in the cell, or 10.8 a nm²", "note": "Its own record lists doubts.", "r²SCAN+rVV10": -0.85, "optB88-vdW": -0.4, "RPBE": 1.82}, {"member": "O*, 18 in the cell, or 10.8 a nm²", "note": "Its own record lists doubts.", "rev-vdW-DF2": -1.25, "r²SCAN+rVV10": -1.56, "optB88-vdW": -1.02, "RPBE": 1.78}]}]}